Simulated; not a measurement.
{"property": "XPS core-level shifts at a defect", "host": "bulk 2H-WSe₂", "formula": "WSe2", "space_group": "P6_3/mmc", "defect": "Mo on a site of W", "symbol": "Mo_W(0)", "charge": 0, "series": ["Core-level shifts of the host's atoms around a guest on a site of W in bulk 2H-WSe₂"], "method": "Every value is calculated by DFT, and not measured, in the plane-wave PAW program VASP 6.6.1. The cell has 120 sites, on the measured lattice (Schutte et al., Journal of Solid State Chemistry, 1987, doi:10.1016/0022-4596(87)90057-0), with one mean-value k-point, a cutoff of 320 eV and the PAW files Mo_sv, Se_GW and W_sv. The start is the lowest state of this charge in an earlier search of many sites, shapes and spins, in r²SCAN and HSE06. Its relaxation is in the meta-GGA r²SCAN, as a closed shell. That state's bonds, charges and core levels are used to choose at most three atoms, within 5.5 Å of the defect. On that structure, r²SCAN, the screened hybrid HSE06 and the GGA PBEsol give each one's binding energy as the difference of two total energies (ΔSCF), without and with a whole core hole. Its electron leaves the cell, the valence electrons relax, and the atoms and the other core electrons are held. The hole has no spin, and there is no spin–orbit coupling. Such an energy holds a constant of the PAW file, so only its shift is given, from a reference in the same supercell. Our own code aligns each cell with the perfect one by its far atoms' core levels, and takes out the potential of a charged defect's images, as Kumagai and Oba's point charges (Phys. Rev. B 89, 195205) in the crystal's calculated static permittivity. Bader charges are from critic2, with the smooth valence density summed in the whole density's basins, so they can differ from all-electron ones. The warm-ups start from neutral atoms' density, which in a charged cell draws a harmless warning from VASP's mixer (BRMIX).", "definitions": "A positive shift is to a higher binding energy. It's that between two peaks of one sample, with one Fermi level, in the limit of few defects. A defect that moves the Fermi level also moves all the peaks together, which isn't counted. A charged defect's own potential is counted, with no screening by free carriers or by a nearby defect of the other sign. The initial-state part is from the Kohn–Sham core level in the ground state, and the screening part is the rest, which is negative where the electrons screen the hole better than at the reference. The final state is the one that an SCF with a closed shell reached, and there are no satellites, widths or intensities. Few atoms lie beside a dilute defect, so a shift doesn't show that its peak could be seen. A small v is a vacancy.", "lab_check": "This method missed its lab check, whose mark was a mean miss of 25%. On 36 shifts of a host's atom with one or two known bonds changed, r²SCAN's mean miss was 0.63 eV, or 56% of the measured shifts' mean size (59% in HSE06 and 52% in PBEsol). Of the 34 that were measured at 0.3 eV or more, it gave 33 the right sign and 1 almost no shift, but it gave the smaller shift of Si–H in silicon the wrong sign. All are lines of O, C, Si, Ge or As, so no metal's line was checked, and none was measured at a lone defect in a bulk crystal. They are of the same bond at a surface, at an interface or in a film, where its strain, screening and charge differ. Our shift was too large in 13 of the 14 where our defect was charged (mostly O–H), and too small in 15 of the 22 where it was neutral. On 6 shifts between two forms of a guest, mostly in heavily doped or implanted samples, r²SCAN's mean miss was 2.55 eV (89%), with every sign right. Most of that miss is from two shifts in SiO₂ between forms of opposite charge, which it made about 2.5 times too large.", "known_error": "In our tests in r²SCAN, a cell about twice as large moved 35 shifts at 16 charged defects by a mean 0.02 eV (1.5% of their mean size) and at most 0.08, and 12 shifts at 6 neutral ones by a mean 0.04 eV (6%) and at most 0.15, at a deep defect in silicon. A cutoff of 600 eV with harder PAW files for the light elements moved 20 shifts by a mean 0.01 eV (0.7%). Like atoms' core levels in the perfect cells differ by up to 0.04 eV, and mostly by under 0.01, so a shift of under 0.1 eV means little. Searching 61 defects again, with three times the random moves, found a lower state at 7 of their 183 stable charges (4%).", "notes": ["Mo's own line isn't given, as this defect is the reference for Mo's other forms in this crystal."], "lines": [{"line": "Se 3d", "atom": "Se5", "which": "the Se whose bonds the defect changes most, or one of several such, which is on or near a site of its own, 2.5 Å from the nearest part of the defect", "neighbours_in_r²SCAN": "1 Mo at 2.52 Å and 2 W at 2.52 Å", "Bader_charge_in_r²SCAN_e": -0.53, "against": "the line of Se in the perfect crystal", "shift_eV": {"r²SCAN": -0.05, "HSE06": -0.05, "PBEsol": -0.04}, "agreement_between_methods": "The three methods agree that it's within 0.1 eV of zero. They span 0.01 eV.", "parts_in_r²SCAN_eV": {"initial_state": -0.02, "screening": -0.03}, "alignment_and_images_included_in_r²SCAN_eV": 0.01, "reference_sites_in_r²SCAN": [{"neighbours": "3 W at 2.52 Å", "Bader_charge_e": -0.54}]}, {"line": "W 4f", "atom": "W10", "which": "of the W at and around the defect, the one with the largest initial-state shift, which is on or near a site of its own, 3.3 Å from the nearest part of the defect", "neighbours_in_r²SCAN": "6 Se at 2.52 to 2.53 Å", "Bader_charge_in_r²SCAN_e": 1.08, "against": "the line of W in the perfect crystal", "shift_eV": {"r²SCAN": 0.01, "HSE06": 0.01, "PBEsol": 0.01}, "agreement_between_methods": "The three methods agree that it's within 0.1 eV of zero. They span 0.00 eV.", "parts_in_r²SCAN_eV": {"initial_state": 0.01, "screening": 0.0}, "alignment_and_images_included_in_r²SCAN_eV": 0.01, "reference_sites_in_r²SCAN": [{"neighbours": "6 Se at 2.52 Å", "Bader_charge_e": 1.08}]}], "structure_in_r²SCAN": {"shape": "One Mo lies on a 6-fold site of W, with 6 Se at 2.52 Å.", "largest_force_eV_per_Å": 0.01, "triplet_above_the_closed_shell_at_this_structure_and_k_point_eV": 1.35, "nearest_and_most_shifted_atoms": {"columns": "atom, x, y and z (Å from the defect's middle), Bader charge (e), and initial-state shift (eV; Se 3d and W 4f) from its own site in the perfect crystal, or for one of the defect's own atoms from its reference", "rows": ["Mo1 0.000 0.000 0.000 +0.98 –", "Se2 0.000 -1.894 -1.667 -0.53 -0.01", "Se3 -1.640 0.948 1.668 -0.53 -0.01", "Se4 1.641 0.948 -1.667 -0.53 -0.01", "Se5 1.641 0.948 1.667 -0.53 -0.02", "Se6 0.000 -1.895 1.668 -0.53 -0.01", "Se7 -1.641 0.948 -1.668 -0.53 -0.01", "W8 -3.281 0.004 0.000 +1.08 +0.01", "W9 -1.636 -2.843 0.000 +1.08 +0.01", "W10 -1.644 2.839 0.000 +1.08 +0.01", "W11 1.637 -2.843 0.000 +1.08 +0.01", "W12 3.281 0.005 0.000 +1.08 +0.01", "W13 1.645 2.840 0.000 +1.08 +0.01", "Se14 -3.278 -1.892 1.667 -0.54 +0.00", "Se15 -3.279 -1.893 -1.667 -0.54 +0.00", "Se16 3.279 -1.893 -1.667 -0.54 +0.00"]}, "primitive_cell_Å": ["3.2820 0.0000 0.0000", "-1.6410 2.8423 0.0000", "0.0000 0.0000 12.9600"], "supercell_matrix": [[0, -4, 0], [1, 0, 1], [-5, -3, 0]], "nearest_image_Å": 13.1}, "run_times": ["r²SCAN relaxation in VASP, with core levels and a triplet's single point (120 atoms): 707 s on 16 vCPUs (AMD EPYC).", "r²SCAN relaxation of the perfect cell in VASP, with core levels (120 atoms): 341 s on 16 vCPUs (AMD EPYC).", "r²SCAN single point in VASP, and its Bader charges in critic2, 2 runs (120 atoms): 134 to 173 s each on 16 vCPUs (AMD EPYC, Intel Xeon).", "r²SCAN single points without a core hole and with each, in VASP, from a semilocal warm-up, 3 runs (120 atoms): 311 to 426 s each on 16 vCPUs (AMD EPYC).", "HSE06 single point without a core hole, in VASP, from a semilocal warm-up, 2 runs (120 atoms): 1,001 to 1,181 s each on 16 vCPUs (AMD EPYC, Intel Xeon).", "HSE06 single point with a core hole, in VASP, from a semilocal warm-up, 4 runs (120 atoms): 1,020 to 1,572 s each on 16 vCPUs (AMD EPYC, Intel Xeon).", "PBEsol single points without a core hole and with each, in VASP, from a semilocal warm-up, 3 runs (120 atoms): 219 to 326 s each on 16 vCPUs (AMD EPYC, Intel Xeon).", "PBEsol single point without a core hole, in VASP, from a semilocal warm-up (120 atoms): 109 s on 16 vCPUs (AMD EPYC)."]}